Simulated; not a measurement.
{"property": "XPS core-level shifts at a defect", "host": "α-Al₂O₃", "formula": "Al2O3", "space_group": "R-3c", "defect": "C on a site of O next to an interstitial H", "symbol": "C_O–H_i(+3)", "charge": 3, "series": ["Core-level shifts of C in α-Al₂O₃", "Core-level shifts of the host's atoms around a guest on a site of O next to an interstitial H in α-Al₂O₃"], "method": "Every value is calculated by DFT, and not measured, in the plane-wave PAW program VASP 6.6.1. The cell has 190 sites, on a lattice from r²SCAN in our DFT code, with one mean-value k-point, a cutoff of 410 eV and the PAW files Al_GW, C, H and O. The start is the lowest state of this charge in an earlier search of many sites, shapes and spins, in r²SCAN and HSE06. Its relaxation is in the meta-GGA r²SCAN, as a closed shell. That state's bonds, charges and core levels are used to choose at most three atoms, within 5.5 Å of the defect. On that structure, r²SCAN, the screened hybrid HSE06 and the GGA PBEsol give each one's binding energy as the difference of two total energies (ΔSCF), without and with a whole core hole. Its electron leaves the cell, the valence electrons relax, and the atoms and the other core electrons are held. The hole has no spin, and there is no spin–orbit coupling. Such an energy holds a constant of the PAW file, so only its shift is given, from a reference in the same supercell. Our own code aligns each cell with the perfect one by its far atoms' core levels, and takes out the potential of a charged defect's images, as Kumagai and Oba's point charges (Phys. Rev. B 89, 195205) in the crystal's calculated static permittivity. Bader charges are from critic2, with the smooth valence density summed in the whole density's basins, so they can differ from all-electron ones. The warm-ups start from neutral atoms' density, which in a charged cell draws a harmless warning from VASP's mixer (BRMIX).", "definitions": "A positive shift is to a higher binding energy. It's that between two peaks of one sample, with one Fermi level, in the limit of few defects. A defect that moves the Fermi level also moves all the peaks together, which isn't counted. A charged defect's own potential is counted, with no screening by free carriers or by a nearby defect of the other sign. The initial-state part is from the Kohn–Sham core level in the ground state, and the screening part is the rest, which is negative where the electrons screen the hole better than at the reference. The final state is the one that an SCF with a closed shell reached, and there are no satellites, widths or intensities. Few atoms lie beside a dilute defect, so a shift doesn't show that its peak could be seen. A small v is a vacancy.", "lab_check": "This method missed its lab check, whose mark was a mean miss of 25%. On 36 shifts of a host's atom with one or two known bonds changed, r²SCAN's mean miss was 0.63 eV, or 56% of the measured shifts' mean size (59% in HSE06 and 52% in PBEsol). Of the 34 that were measured at 0.3 eV or more, it gave 33 the right sign and 1 almost no shift, but it gave the smaller shift of Si–H in silicon the wrong sign. All are lines of O, C, Si, Ge or As, so no metal's line was checked, and none was measured at a lone defect in a bulk crystal. They are of the same bond at a surface, at an interface or in a film, where its strain, screening and charge differ. Our shift was too large in 13 of the 14 where our defect was charged (mostly O–H), and too small in 15 of the 22 where it was neutral. On 6 shifts between two forms of a guest, mostly in heavily doped or implanted samples, r²SCAN's mean miss was 2.55 eV (89%), with every sign right. Most of that miss is from two shifts in SiO₂ between forms of opposite charge, which it made about 2.5 times too large.", "known_error": "In our tests in r²SCAN, a cell about twice as large moved 35 shifts at 16 charged defects by a mean 0.02 eV (1.5% of their mean size) and at most 0.08, and 12 shifts at 6 neutral ones by a mean 0.04 eV (6%) and at most 0.15, at a deep defect in silicon. A cutoff of 600 eV with harder PAW files for the light elements moved 20 shifts by a mean 0.01 eV (0.7%). Like atoms' core levels in the perfect cells differ by up to 0.04 eV, and mostly by under 0.01, so a shift of under 0.1 eV means little. Searching 61 defects again, with three times the random moves, found a lower state at 7 of their 183 stable charges (4%).", "notes": ["H has no core level.", "In our tests on a few gas molecules, the frozen core of this PAW file for Al put two Al 2p shifts a mean 0.15 eV (12%) off all-electron ΔSCF's in PySCF."], "lines": [{"line": "C 1s", "atom": "C1", "which": "the defect's own C", "neighbours_in_r²SCAN": "1 H at 1.06 Å, 2 O at 1.47 to 1.51 Å and 2 Al at 2.14 to 2.25 Å", "Bader_charge_in_r²SCAN_e": 0.05, "against": "the line of C_Al(+1) in the same crystal", "note": "With the hole in the reference the lowest empty level lies only 0.16 eV in r²SCAN and 0.14 eV in PBEsol above the highest filled one, at this k-point. So some charge may have fallen towards that hole, or another final state may lie close by, and this shift is less sure.", "shift_eV": {"r²SCAN": -3.27, "HSE06": -3.58, "PBEsol": -2.89}, "agreement_between_methods": "The three methods agree on the sign. They span 0.69 eV, or 21% of their mean size.", "parts_in_r²SCAN_eV": {"initial_state": -2.97, "screening": -0.3}, "alignment_and_images_included_in_r²SCAN_eV": 0.74, "reference_sites_in_r²SCAN": [{"neighbours": "3 O at 1.30 Å", "Bader_charge_e": 2.31}]}, {"line": "O 1s", "atom": "O3", "which": "the O whose bonds the defect changes most, or one of several such, which is on or near a site of its own, 1.5 Å from the nearest part of the defect", "neighbours_in_r²SCAN": "1 C at 1.47 Å and 3 Al at 1.85 to 2.23 Å", "Bader_charge_in_r²SCAN_e": -1.41, "against": "the line of O in the perfect crystal", "shift_eV": {"r²SCAN": 3.15, "HSE06": 3.19, "PBEsol": 3.09}, "agreement_between_methods": "The three methods agree on the sign. They span 0.10 eV, or 3% of their mean size.", "parts_in_r²SCAN_eV": {"initial_state": 3.44, "screening": -0.29}, "alignment_and_images_included_in_r²SCAN_eV": 1.02, "reference_sites_in_r²SCAN": [{"neighbours": "4 Al at 1.86 to 1.97 Å", "Bader_charge_e": -1.67}]}, {"line": "Al 2p", "atom": "Al5", "which": "the Al whose bonds the defect changes most, or one of several such, which is on or near a site of its own, 1.8 Å from the nearest part of the defect", "neighbours_in_r²SCAN": "5 O at 1.79 to 1.92 Å and 1 H at 1.82 Å", "Bader_charge_in_r²SCAN_e": 2.5, "against": "the line of Al in the perfect crystal", "shift_eV": {"r²SCAN": 1.48, "HSE06": 1.49, "PBEsol": 1.42}, "agreement_between_methods": "The three methods agree on the sign. They span 0.07 eV, or 5% of their mean size.", "parts_in_r²SCAN_eV": {"initial_state": 1.56, "screening": -0.08}, "alignment_and_images_included_in_r²SCAN_eV": 1.01, "reference_sites_in_r²SCAN": [{"neighbours": "6 O at 1.86 to 1.97 Å", "Bader_charge_e": 2.51}]}], "structure_in_r²SCAN": {"shape": "One C lies between the sites, with 1 H at 1.06 Å, 2 O at 1.47 to 1.51 Å and 2 Al at 2.14 to 2.25 Å. One H lies between the sites, with 1 C at 1.06 Å, 1 Al at 1.82 Å and 5 O at 1.84 to 2.07 Å. A 4-fold site of O is empty, 1.33 Å from the C and 1.92 Å from the H. Those two atoms are 1.06 Å apart. Of the host's other atoms, these have drawn apart: Al–O from 1.97 to 2.57 Å.", "largest_force_eV_per_Å": 0.02, "triplet_above_the_closed_shell_at_this_structure_and_k_point_eV": 5.61, "nearest_and_most_shifted_atoms": {"columns": "atom, x, y and z (Å from the defect's middle), Bader charge (e), and initial-state shift (eV; Al 2p, C 1s and O 1s) from its own site in the perfect crystal, or for one of the defect's own atoms from its reference", "rows": ["C1 -0.102 0.058 0.467 +0.05 -2.97", "H2 0.391 -0.834 0.164 +0.13 –", "O3 0.961 0.603 1.332 -1.41 +3.44", "O4 -1.063 -0.585 1.435 -1.40 +3.62", "Al5 0.511 -0.903 -1.653 +2.50 +1.56", "O6 -0.482 -2.195 -0.716 -1.66 +1.13", "O7 2.108 -0.835 -0.685 -1.66 +1.24", "Al8 -2.119 0.728 0.261 +2.48 +1.55", "O9 1.164 -2.173 1.542 -1.66 +1.14", "Al10 0.360 2.246 0.734 +2.49 +1.42", "Al11 0.507 2.133 -2.082 +2.49 +1.27", "Al12 0.489 -0.808 2.588 +2.51 +1.43", "O13 1.784 1.990 -0.635 -1.67 +1.54", "O14 -0.309 3.246 -0.642 -1.68 +1.53", "O15 -1.271 1.968 1.558 -1.67 +1.32", "O16 1.137 0.539 -2.750 -1.67 +1.43"]}, "references": {"C_Al(+1)": "One C lies 0.86 Å from a 6-fold site of Al, with 3 O at 1.30 Å."}, "primitive_cell_Å": ["-4.7596 0.0000 0.0000", "2.3798 -4.1219 0.0000", "-2.3798 1.3740 4.3321"], "supercell_matrix": [[-2, -3, -1], [0, 2, -1], [3, 0, -1]], "nearest_image_Å": 12.7}, "run_times": ["r²SCAN relaxation in VASP, with core levels and a triplet's single point, 2 runs (190 to 191 atoms): 694 to 899 s each on 16 vCPUs (AMD EPYC).", "r²SCAN relaxation of the perfect cell in VASP, with core levels and Bader charges (190 atoms): 284 s on 16 vCPUs (AMD EPYC).", "r²SCAN single point in VASP, and its Bader charges in critic2, 3 runs (190 to 191 atoms): 224 to 250 s each on 16 vCPUs (AMD EPYC).", "r²SCAN single points without a core hole and with each, in VASP, from a semilocal warm-up, 4 runs (190 to 191 atoms): 305 to 818 s each on 16 vCPUs (AMD EPYC).", "HSE06 single point without a core hole, in VASP, from a semilocal warm-up, 3 runs (190 to 191 atoms): 973 to 1,161 s each on 16 vCPUs (AMD EPYC).", "HSE06 single point with a core hole, in VASP, from a semilocal warm-up, 6 runs (190 to 191 atoms): 1,090 to 1,529 s each on 16 vCPUs (AMD EPYC, Intel Xeon).", "PBEsol single points without a core hole and with each, in VASP, from a semilocal warm-up, 4 runs (190 to 191 atoms): 150 to 348 s each on 16 vCPUs (AMD EPYC).", "PBEsol single point without a core hole, in VASP, from a semilocal warm-up (190 atoms): 63 s on 16 vCPUs (Intel Xeon)."]}